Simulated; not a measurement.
{"step": "Rh(CH2CHCH2)(CO)2* → Rh(CO)2* + CH2CHCH2*", "face": "RhAl(110)", "about": "Part of a network of reactions for the thermal atomic layer deposition of RhAl on itself. The slab was cut from the crystal at rev-vdW-DF2's lattice (a = 2.990 Å), and is 6.4 Å thick, with its lowest 50% of atoms held and Al and Rh outermost. In rev-vdW-DF2 it had the lowest surface energy of 8 endings of 5 low-index faces that aren't polar, each in its smallest cell, at chemical potentials midway between those of the film's equilibria with its two neighbouring solids. In rev-vdW-DF2's tests of this slab with Cl, CO and an adatom, a finer k-mesh than the energies' moved an energy of adsorption by up to 0.04 eV (2.3%), a wider cell (where the site was the same) by 0.009 eV (0.5%), and more held layers by 0.06 eV (3.7%), where the percentages are of those energies' mean size.", "method": "Plane-wave PAW DFT in our DFT code. rev-vdW-DF2 made the structures and vibrations, from starts that learned potentials proposed, and r²SCAN+rVV10, optB88-vdW and RPBE are single points on those structures. optB88-vdW is close kin to rev-vdW-DF2, so their agreement shows little, and RPBE has no dispersion, so it binds large fragments too weakly. A star marks what is adsorbed. Each fragment is alone in its cell on a clean face, where a film that grows is crowded and rough. Energies are electronic, with no zero-point energy unless they say so. The slab is Al32Rh32, with its lowest 32 atoms held, in a cell of 1.01 nm² by 25 Å, with a dipole correction. Its k-mesh is 2×2 shifted for structures and 3×3 for energies, which are extrapolated from a Gaussian smearing of 0.2 eV. Each energy had a search for lower electronic states. rev-vdW-DF2's also tested for a magnet, and the other methods have spin only where it found one. Wavenumbers are with the slab held still, so by the reduced mass the stretch of a bond to one of its atoms is too low, by up to about half where that atom is much the lighter. Reactants and products are each at their lowest found, and apart, from runs that aren't among those timed here. For a metal complex that any cycle doses, a whole silane, H2, O2, O3 and N2O, that is only among the forms in which it lands from the gas. Free molecules and solids were relaxed in rev-vdW-DF2 too, in cells and meshes of their own, and each method has one cutoff for them and the slab. Atoms count as bonded within 1.22 times the sum of their covalent radii plus 0.1 Å, and hollows of different stacking aren't told apart.", "search": "The learned potential PET-MAD began 32 scans, and refined the lowest, which it also tried at 24 other places. Another learned potential climbed from 32 copies of the lowest tops. DFT tried 3 of the lowest paths, and a lower one may exist. Moves between sites and conformers are taken to be faster than the step. One calculator jumped between all these structures, which is the likely cause of any warning on its trajectory's energy.", "known_errors": ["Against 15 barriers of small molecules on Ru, Rh, Ir and NiAl, derived from measurements (three are those of functionals that match molecular beams, one of them RPBE), the mean absolute error was 0.41 eV (46% of the mean size) in rev-vdW-DF2, 0.50 (55%) in r²SCAN+rVV10, 0.35 (39%) in optB88-vdW and 0.16 (18%) in RPBE. On average rev-vdW-DF2 put the 7 from the gas 0.56 eV (77%) too low, the 5 splittings on the surface 0.29 eV (31%) too low and the 3 recombinations 0.28 eV (22%) too high. In rev-vdW-DF2, 29 differences between them of over 0.2 eV (0.87 on average) were 58% off, and 86% had the right sign. So rev-vdW-DF2 missed our pass mark (0.2 eV and 25%, with differences under 50% off and 85% right in sign). RPBE met it. Trends between faces are barely tested. No measured case had a halogen, a precursor or a large ligand, or was on Mo or a silicide.", "In all 26 whole reactions that were checked against tabulated enthalpies (of metal halides, carbonyls and RuO₄), all four methods put the way from the gaseous precursor to the film too far uphill, by a mean 1.6 to 1.9 eV a molecule (47% to 57% of the mean size). Their spread doesn't show this error, and how it's shared among the steps is unknown.", "A random 162 steps were searched again on PET-MAD alone, about three times as hard and from another seed. In rev-vdW-DF2 its top was over 0.1 eV lower (about 14% of a typical barrier) in 24, and that much higher in 11. Only 10 of the lower ones were converged saddles that lead to the products, and those were at most 0.5 eV lower.", "As a test of the program alone, VASP made r²SCAN+rVV10 single points on the same structures for 1099 steps of smaller fragments without spin. Its barriers differed from our DFT code's by a mean 0.004 eV (0.6% of their mean size), and by at most 0.03."], "outcome": "The top is a saddle that was converged on DFT's forces, with a negative curvature along its mode. DFT relaxations from its two sides gave the structures before and after it. Those could stop at 0.05 eV/Å, so either may be a shelf and no true minimum.", "top_above_the_reactants_eV": {"rev-vdW-DF2": 0.53, "r²SCAN+rVV10": 0.51, "optB88-vdW": 0.51, "RPBE": 0.77, "range": "0.26 eV, 45% of their mean size (0.02 eV without RPBE)"}, "top_above_the_free_molecule_eV": {"rev-vdW-DF2": -2.42, "r²SCAN+rVV10": -2.82, "optB88-vdW": -2.38, "RPBE": -0.69, "range": "2.13 eV, 103% of their mean size (0.44 eV without RPBE)", "signs": "agree"}, "reaction_energy_eV": {"rev-vdW-DF2": -0.3, "r²SCAN+rVV10": -0.29, "optB88-vdW": -0.26, "RPBE": -0.15, "range": "0.15 eV, 60% of their mean size (0.04 eV without RPBE)", "signs": "agree"}, "rates": {"about": "By transition-state theory, at kT/h over the highest in free energy of the top and the two sides, with no tunnelling, diffusion or count of equivalent paths. Where two fragments meet, a constant is per site, and is to be multiplied by both coverages. The adsorbate's atoms vibrate harmonically on a rigid slab, with imaginary modes and those under 50 cm⁻¹ raised to that, which understates the entropy of what is loosely bound.", "°C": [200, 300, 400], "forward": {"rev-vdW-DF2_zero_point_change_to_the_top_eV": -0.11, "rev-vdW-DF2_prefactor_over_the_top_at_300_°C_per_s": "1.5e+13", "log10_rate_constant_per_s": {"rev-vdW-DF2": [8.6, 9.4, 10.1], "r²SCAN+rVV10": [8.8, 9.6, 10.2], "optB88-vdW": [8.8, 9.6, 10.2], "RPBE": [6.0, 7.3, 8.3], "range": [2.8, 2.3, 1.9], "range_without_RPBE": [0.2, 0.2, 0.1]}}, "backward": {"rev-vdW-DF2_zero_point_change_to_the_top_eV": -0.07, "rev-vdW-DF2_prefactor_over_the_top_at_300_°C_per_s": "9.0e+12", "log10_rate_constant_per_s": {"rev-vdW-DF2": [4.7, 6.2, 7.3], "r²SCAN+rVV10": [5.1, 6.5, 7.5], "optB88-vdW": [5.4, 6.7, 7.7], "RPBE": [3.8, 5.5, 6.6], "range": [1.6, 1.2, 1.1], "range_without_RPBE": [0.7, 0.5, 0.4]}}, "from_the_gas": {"about": "Of an ideal gas that is trapped at every collision, and then either leaves or takes this step, on 15 sites a nm².", "collisions_per_site_and_s_at_10_Pa": [5700.0, 5200.0, 4800.0], "log10_chance_per_collision": {"rev-vdW-DF2": [0.0, 0.0, 0.0], "r²SCAN+rVV10": [0.0, 0.0, 0.0], "optB88-vdW": [0.0, 0.0, 0.0], "RPBE": [0.0, 0.0, -0.2], "range": [0.0, 0.0, 0.2], "range_without_RPBE": [0.0, 0.0, 0.0]}}}, "in_rev-vdW-DF2": {"apart": {"Rh(CH2CHCH2)(CO)2*": "Rh to 1 Al and 2 Rh; C to 1 Rh (×2)", "Rh(CO)2*": "Rh to 2 Al and 2 Rh; C to 1 Rh (×2)", "CH2CHCH2*": "C to 1 Rh (×3)"}, "along_the_path": {"before": {"eV_against_the_top_on_the_structures_mesh": -0.38, "parting_Rh1–C2_Å": 2.25, "bonded": "Rh to 2 Al and 2 Rh; C to 1 Rh (×3)"}, "top": {"eV_against_the_top_on_the_structures_mesh": 0.0, "parting_Rh1–C2_Å": 2.81, "bonded": "Rh to 2 Al and 2 Rh; C to 1 Al and 1 Rh; C to 1 Rh (×2)"}, "after": {"eV_against_the_top_on_the_structures_mesh": -0.95, "parting_Rh1–C2_Å": 4.16, "bonded": "Rh to 2 Al and 2 Rh; C to 1 Rh (×5)"}}, "at_the_top": {"bonds_to_the_slab_Å": {"Rh1–Al(s)": [2.36, 2.43], "Rh1–Rh(s)": [2.75, 2.78], "C7–Al(s)": [2.33], "C7–Rh(s)": [2.43], "C10–Rh(s)": [2.01], "C12–Rh(s)": [2.06]}, "own_bonds_Å": {"C2–C5": 1.38, "C5–C7": 1.47, "Rh1–C10": 2.05, "C10–O11": 1.18, "Rh1–C12": 2.03, "C12–O13": 1.18}, "bader_charge_e": -1.56, "bader_charges_e": {"Rh1": -0.57, "C2": -0.1, "C5": -0.06, "C7": -0.41, "C10": 0.79, "O11": -1.1, "C12": 0.8, "O13": -1.1}, "work_function_eV": {"clean": 5.05, "with_it": 4.94}, "d_band_centre_of_the_bonded_atoms_when_clean_eV": -1.61, "largest_move_of_a_slab_atom_Å": 0.19, "wavenumbers_cm-1": "48i 48 50 82 104 108 112 161 162 204 209 215 259 279 368 386 395 424 431 460 533 630 786 894 910 952 993 1168 1243 1336 1389 1492 1808 1831 2897 2966 2990 3008 3106", "structure_Å": "Rh1 0.00 0.00 1.68; C2 -1.04 -2.34 2.83; H3 -2.07 -1.99 2.92; H4 -0.28 -1.78 3.39; C5 -0.76 -3.59 2.35; H6 0.28 -3.95 2.42; C7 -1.77 -4.57 1.91; H8 -2.77 -4.34 2.30; H9 -1.51 -5.61 2.18; C10 1.81 -0.94 1.96; O11 2.38 -1.15 2.96; C12 -1.64 1.14 2.02; O13 -2.18 1.49 3.01; Al(s) 0.92 1.41 -0.08; Al(s) -0.90 -1.19 -0.15; Rh(s) -1.74 1.34 -0.02; Rh(s) 1.83 -1.12 -0.05; Al(s) -2.64 -3.58 -0.01; Rh(s) -1.60 -5.92 -0.10"}}, "run_times": ["a search for a fragment's poses with the learned potential PET-MAD (77 atoms): 790 s on 16 vCPUs (AMD EPYC).", "a search for a step's saddles with the learned potential PET-MAD (77 atoms): 1,242 s on 16 vCPUs (Intel Xeon).", "rev-vdW-DF2 search for a saddle and its ends in our DFT code, with the learned potential PET-MAD choosing the steps, 2 runs (77 atoms): 532 to 1,440 s each on 16 vCPUs (AMD EPYC).", "rev-vdW-DF2 relaxation of a slab in our DFT code (64 atoms): 21 s on 16 vCPUs (AMD EPYC).", "rev-vdW-DF2 single point on a slab in our DFT code, with a search for lower electronic states, 3 runs (64 to 77 atoms): 12 to 254 s each on 16 vCPUs (AMD EPYC, Intel Xeon).", "r²SCAN+rVV10 single point on a slab in our DFT code, with a search for lower electronic states, 2 runs (64 to 77 atoms): 72 to 106 s each on 16 vCPUs (AMD EPYC).", "optB88-vdW single point on a slab in our DFT code, with a search for lower electronic states, 2 runs (64 to 77 atoms): 21 to 76 s each on 16 vCPUs (AMD EPYC).", "RPBE single point on a slab in our DFT code, with a search for lower electronic states, 2 runs (64 to 77 atoms): 18 to 27 s each on 16 vCPUs (AMD EPYC).", "searches for saddles and their ends with a learned potential, and not DFT (77 atoms): 29 s on one shared H100.", "rev-vdW-DF2 force constants of an adsorbate by finite differences in our DFT code, 3 runs (77 atoms): 298 to 765 s each on 16 vCPUs (AMD EPYC, Intel Xeon)."]}